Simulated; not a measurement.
{"conductor": "Al3Ti (D022)", "space_group": "I4/mmm (139)", "shape": "a free-standing (001) film with both faces ending in Al", "atoms_in_the_bare_cut's_repeat": "Al5Ti", "nominal_thickness_nm_at_r²SCAN's_lattice": 0.64, "series": ["The (001) films of Al3Ti (D022) with both faces ending in Al", "Conductors' bare films of about 0.7 nm in thickness"], "about": "The ballistic conductance counts the channels that are open along the current, with the atoms at rest. It's the most that this perfect periodic structure could pass, with ideal contacts, and isn't a resistivity: a real line conducts far less once it's longer than a mean free path, and roughness can scatter its surface's states most.", "method": "Plane-wave PAW DFT in VASP, in r²SCAN, PBEsol and RPBE, at 450 eV, with the datasets Al and Ti_pv, about 15 Å of vacuum and no dipole correction. The structure is r²SCAN's, and in PBEsol and RPBE it's scaled evenly to that method's own bulk volume, without being relaxed again. The self-consistent run, which gives the work function, has a Gaussian smearing of 0.06 eV, and k-points that span 60 Å or more. In its fixed potential we took the bands and their slopes at 231 k-points in r²SCAN, on a mesh that is 2 times as fine near the Fermi level. Our own script then continued each level linearly across its cell of that mesh, found the chemical potential at 300 K, and averaged the number of open channels over the electrons' energies. The bulk's values are calculated likewise, along the same direction. The nominal thickness is that of a layer that holds the conductor's atoms at the bulk's mean volume for an atom. The excess energy is at 0 K, over as much of the bulk crystal as its atoms make, with the rest as Al metal. That is a lower bound, as the conductor may form a richer compound before it can stand beside that element. 1 fΩ m² is 10⁻¹⁵ Ω m², and one quantum is 77.5 µS.", "structure_found_by": "It's a flat cut through the crystal. It keeps r²SCAN's bulk lattice along its plane, in the shortest repeat. PBEsol relaxed all its atoms, both as cut and from a shaken start with no symmetry. The shaken one ended no lower, to within 4 meV, so r²SCAN then relaxed the other. Longer repeats and other packings weren't searched, so it needn't be the lowest form, and a real film might reconstruct or break up. r²SCAN's relaxation has 0.1 eV of smearing, and k-points that span 40 Å or more. With those it also tried a start with parallel moments. No moment of 0.1 μB stayed that lowers the cell by 3 meV, so the final runs start with no spin.", "tests": "Our sums gave free electrons' exact conductance within 1% in one, two and three dimensions, but they can miscount at a node or a small gap, usually upwards, unless the mesh there is very fine. Several metals' bulk conductances are within about 1% of those that a second code, our DFT code, gave by another method, and CoSi's and CuAl2's within 3%. A finer mesh moved most tested bulks' by at most about 1%. In seven films, of Cu, Ru, Mo, NiAl, MoP, CoSi and NbAs, a cutoff of 600 eV, 5 Å more vacuum, denser k-points or a finer mesh for the bands moved r²SCAN's conductance by at most 1.1%, its excess energy by 0.4% and its work function by 0.03 eV (0.7%). ", "lab_check": "The conductance hasn't been checked against measurements. The work functions missed our check, on 24 clean faces of ten elements, in films of 1.5 nm or more, against Derry, Kern and Worth's recommended values (as arXiv:1902.07811 quotes them). On average r²SCAN's were 0.28 eV (5.9%) off, PBEsol's 0.20 eV (4.2%) and RPBE's 0.41 eV (8.7%), mostly too low, where our mark was 5%. Their changes between faces were 38 to 43% off, against a mark of 35%, though about 89% had the right sign.", "results": {"r²SCAN": {"ballistic_conductance_along": {"[010]": {"in_quanta_of_2e2_over_h_per_nm_of_width": 5.21, "per_area_of_the_cross_section_per_fOhm_m2": 0.629, "the_bulk's_per_fOhm_m2": 0.551, "over_the_bulk's": 1.14, "quanta_with_the_chemical_potential_shifted_by_eV": {"-0.2": 2.83, "-0.1": 3.97, "+0.1": 6.21, "+0.2": 6.0}, "conductivity_over_the_bulk's_if_all_states_had_one_lifetime": 1.07}, "[110]": {"in_quanta_of_2e2_over_h_per_nm_of_width": 5.29, "per_area_of_the_cross_section_per_fOhm_m2": 0.639, "the_bulk's_per_fOhm_m2": 0.494, "over_the_bulk's": 1.29, "quanta_with_the_chemical_potential_shifted_by_eV": {"-0.2": 2.95, "-0.1": 4.08, "+0.1": 6.33, "+0.2": 6.09}, "conductivity_over_the_bulk's_if_all_states_had_one_lifetime": 1.07}}, "density_of_states_at_the_chemical_potential_per_eV_and_atom_of_the_conductor": 0.55, "the_bulk's_density_of_states": 0.395, "work_function_eV": 4.29, "excess_energy_eV_per_atom": 0.409, "excess_energy_per_nominal_surface_J_m2": 1.35}, "PBEsol": {"lengths_scaled_by": 0.999, "ballistic_conductance_along": {"[010]": {"in_quanta_of_2e2_over_h_per_nm_of_width": 5.0, "per_area_of_the_cross_section_per_fOhm_m2": 0.604, "the_bulk's_per_fOhm_m2": 0.55, "over_the_bulk's": 1.1, "quanta_with_the_chemical_potential_shifted_by_eV": {"-0.2": 3.1, "-0.1": 3.73, "+0.1": 5.9, "+0.2": 5.86}, "conductivity_over_the_bulk's_if_all_states_had_one_lifetime": 1.02}, "[110]": {"in_quanta_of_2e2_over_h_per_nm_of_width": 5.12, "per_area_of_the_cross_section_per_fOhm_m2": 0.619, "the_bulk's_per_fOhm_m2": 0.49, "over_the_bulk's": 1.26, "quanta_with_the_chemical_potential_shifted_by_eV": {"-0.2": 3.13, "-0.1": 3.79, "+0.1": 6.18, "+0.2": 6.06}, "conductivity_over_the_bulk's_if_all_states_had_one_lifetime": 1.02}}, "density_of_states_at_the_chemical_potential_per_eV_and_atom_of_the_conductor": 0.586, "the_bulk's_density_of_states": 0.424, "work_function_eV": 4.31, "excess_energy_eV_per_atom": 0.414, "excess_energy_per_nominal_surface_J_m2": 1.37}, "RPBE": {"lengths_scaled_by": 1.0133, "ballistic_conductance_along": {"[010]": {"in_quanta_of_2e2_over_h_per_nm_of_width": 4.97, "per_area_of_the_cross_section_per_fOhm_m2": 0.592, "the_bulk's_per_fOhm_m2": 0.537, "over_the_bulk's": 1.1, "quanta_with_the_chemical_potential_shifted_by_eV": {"-0.2": 3.06, "-0.1": 3.51, "+0.1": 5.92, "+0.2": 5.82}, "conductivity_over_the_bulk's_if_all_states_had_one_lifetime": 1.05}, "[110]": {"in_quanta_of_2e2_over_h_per_nm_of_width": 5.08, "per_area_of_the_cross_section_per_fOhm_m2": 0.605, "the_bulk's_per_fOhm_m2": 0.479, "over_the_bulk's": 1.26, "quanta_with_the_chemical_potential_shifted_by_eV": {"-0.2": 3.09, "-0.1": 3.57, "+0.1": 6.15, "+0.2": 6.0}, "conductivity_over_the_bulk's_if_all_states_had_one_lifetime": 1.05}}, "density_of_states_at_the_chemical_potential_per_eV_and_atom_of_the_conductor": 0.591, "the_bulk's_density_of_states": 0.438, "work_function_eV": 4.2, "excess_energy_eV_per_atom": 0.352, "excess_energy_per_nominal_surface_J_m2": 1.13}}, "agreement_on_the_conductance_per_area": {"[010]": {"range_across_methods_as_percent_of_their_mean": 6, "it_is": "above the bulk's in every method"}, "[110]": {"range_across_methods_as_percent_of_their_mean": 5, "it_is": "above the bulk's in every method"}}, "inside_the_film": {"about": "In r²SCAN. The shares of the conductance along [010] weigh each state by its projections on the atoms' spheres, which favour d orbitals.", "layers": 3, "spacings_of_the_top_layers_in_the_bulk_and_here_A": [[2.139, 2.046], [2.139, 2.046]], "percent_of_the_conductance_by_layer_from_the_top": [["Al2", 22.4], ["AlTi", 55.2], ["Al2", 22.4]]}, "structure_in_r²SCAN": {"repeat_A": [[3.8223, 0.0, 0.0], [0.0, 3.8223, 0.0]], "currents'_directions": {"[010]": [1.0, 0.0, 0.0], "[110]": [0.707, -0.707, 0.0]}, "atoms_A": [["Al", 1.911, 0.0, 7.604], ["Al", 3.822, 1.911, 7.604], ["Al", 1.911, 1.911, 9.65], ["Ti", 3.822, 0.0, 9.65], ["Al", 3.822, 1.911, 11.696], ["Al", 1.911, 0.0, 11.696]]}, "run_times": ["r²SCAN relaxation of a bulk crystal, in VASP, 4 runs (1 to 4 atoms): 12 to 144 s each on 16 vCPUs (AMD EPYC).", "r²SCAN bands of a bulk crystal, in VASP (4 atoms): 1,360 s on 32 vCPUs (Intel Xeon).", "PBEsol relaxation of a bulk crystal, in VASP, 4 runs (1 to 4 atoms): 6 to 29 s each on 16 vCPUs (AMD EPYC, Intel Xeon).", "PBEsol bands of a bulk crystal, in VASP (4 atoms): 480 s on 32 vCPUs (AMD EPYC).", "RPBE relaxation of a bulk crystal, in VASP, 4 runs (1 to 4 atoms): 6 to 50 s each on 16 vCPUs (AMD EPYC).", "RPBE bands of a bulk crystal, in VASP (4 atoms): 1,020 s on 32 vCPUs (AMD EPYC).", "PBEsol relaxation of a film, in VASP, 2 runs (6 atoms): 29 to 86 s each on 16 vCPUs (AMD EPYC, Intel Xeon).", "r²SCAN relaxation of a film, in VASP (6 atoms): 60 s on 16 vCPUs (AMD EPYC).", "r²SCAN single point of a film, in VASP (6 atoms): 160 s on 16 vCPUs (AMD EPYC).", "r²SCAN bands of a film, in VASP (6 atoms): 516 s on 16 vCPUs (AMD EPYC).", "r²SCAN single point of a bulk crystal, in VASP, 2 runs (1 to 4 atoms): 20 to 189 s each on 16 vCPUs (AMD EPYC).", "PBEsol bands of a film, in VASP (6 atoms): 218 s on 16 vCPUs (Intel Xeon).", "PBEsol single point of a bulk crystal, in VASP, 2 runs (1 to 4 atoms): 5 to 34 s each on 16 vCPUs (AMD EPYC).", "RPBE bands of a film, in VASP (6 atoms): 223 s on 16 vCPUs (AMD EPYC).", "RPBE single point of a bulk crystal, in VASP, 2 runs (1 to 4 atoms): 37 to 52 s each on 16 vCPUs (AMD EPYC)."]}